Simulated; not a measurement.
{"formula": "Pd2Ag4Au5", "space_group": "C2/m", "property": "orbital make-up of the electronic states", "method": {"name": "r²SCAN, with Löwdin's projections of the states", "program": "our DFT code", "known_error": "In our tests on 61 crystals, our DFT code and VASP agreed within 0.05 eV on a centre and 1 point on a share nine times in ten, but another choice of orbitals often changes a share by 10 to 60% of itself, and typically moves a centre by 0.1 eV, or by 0.3 for an early metal's d and 0.7 for a metal's p."}, "notes": ["Our DFT code projects the states on free atoms' orbitals, made orthogonal by Löwdin's method, and our own script averages over energy, so counts and shares are approximate.", "A shell's centre is the mean energy of the middle 80% of its filled states, over all its element's atoms, and its marks are the means around their 10% and 90% points. Its count includes its share of the bonds, so a formally empty shell has one too.", "Energies are from the Fermi level, and states are counted down to −12 eV. A shell may have gaps between its marks, so its centre is a mean and needn't be a level. Weight in a distant band can pull a mark far out, and the centre too.", "Densities of states are of both spins, and are converged to about 5%, except beside narrow peaks and in dips. Those at the Fermi level are averaged over about 0.1 eV, so beside a steep edge they take in its tail.", "These states are calculated without spin–orbit coupling, which would split Au 5d."], "caution": "Some of these results are doubtful; see the notes after them.", "structure": {"cell": {"a": 18.387, "b": 2.833, "c": 7.335, "beta": 92.54}, "sites": [["Pd", "4i", 0.0555, 0, 0.3728], ["Ag", "4i", 0.2657, 0, 0.174], ["Ag", "4i", 0.4244, 0, 0.2852], ["Au", "2a", 0, 0, 0], ["Au", "4i", 0.3157, 0, 0.5421], ["Au", "4i", 0.3696, 0, 0.9103]], "relaxed_in": "r²SCAN", "starting_structure": "a calculated one from the Alexandria database"}, "values": {"filled_shells": {"Pd 4d": {"electrons_per_atom": 9.5, "centre_eV": -2.13, "lower_mark_eV": -4.7, "upper_mark_eV": -0.8}, "Ag 4d": {"electrons_per_atom": 9.9, "centre_eV": -4.46, "lower_mark_eV": -5.9, "upper_mark_eV": -2.8}, "Au 5d": {"electrons_per_atom": 9.8, "centre_eV": -4.29, "lower_mark_eV": -6.2, "upper_mark_eV": -2.2}}, "states_at_the_fermi_level_per_eV_per_atom": 0.29, "mean_states_per_eV_per_atom_in_ranges_from_the_fermi_level": {"−1.5 to 0 eV": 0.68, "−0.3 to 0 eV": 0.3, "0 to 0.3 eV": 0.31, "0 to 1.5 eV": 0.27}, "shares_at_the_fermi_level_percent": {"Pd 4d": 25, "Au 5d": 13, "Ag 4d": 5, "the rest": 57}, "states_at_the_fermi_level_per_eV_per_atom_of_its_element": {"Pd 4d": 0.4, "Ag 4d": 0.038, "Au 5d": 0.085}}, "ground_state": {"method": "r²SCAN", "program": "our DFT code", "energy_above_hull_meV_per_atom": 65, "magnetic_order": "none"}, "notes_on_the_results": {"notes": ["Within 1.5 eV of the Fermi level the density of states, per eV and atom and averaged over about 0.1 eV, is highest (1.27) at the lower end of that range. Within 1.5 eV of the Fermi level it is lowest (0.24) at +1.00 eV.", "The rest of the states lies in shells that aren't named, such as most elements' outer s, or in no orbital, as between the atoms. At the Fermi level it is so large that the named shells are a poor description. Most metals' empty p shells aren't projected on, so their neighbours' counts and shares take in part of that weight."]}, "run_times": {"this_property": ["Our DFT code, r²SCAN single point with density of states (11 atoms, 845 k-points, 4,761-point k-mesh for the density of states): 4.6 min on 16 vCPUs (Intel Xeon)."]}}